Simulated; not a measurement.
{"formula": "Bi2Nb3S6", "space_group": "P6_3/mcm", "property": "surface energy and work function", "of": {"face": "(1 0 -1 0)", "termination": "half a plane of NbS2, with BiNbS2 at 1.66 Å beneath it as cut"}, "method": {"name": "r²SCAN on a slab", "program": "dft", "known_error": "In our r²SCAN tests, work functions were 0.2 eV too low on average and up to 0.7 (37 faces of 16 crystals), and five elements' mean surface energies within 21% of measurement; compounds' are untested."}, "notes": ["The surface stress is rough: in our test on one face of a metal, it went from 0.8 to 1.9 N/m with the mesh and the thickness.", "The cut leaves half of one plane on each side, and a face that ends in a whole plane can have very different values.", "The cut breaks 8.0 Nb–Nb (3.26 to 3.37 Å), 8.0 Nb–S (2.47 to 2.48 Å) and 2.0 Bi–Bi (3.34 Å) bonds per nm², for the two new faces together.", "The slab is bare and stoichiometric. A learned potential (PET-OMat) chose its cut and starting positions, from which r²SCAN relaxed it. A reconstruction may have been missed, and no other thickness was tried.", "The values leave out spin–orbit coupling."], "values": {"surface_energy_J_per_m2": 1.09, "work_function_eV": 4.39, "tensile_surface_stress_averaged_over_directions_N_per_m": 0.0, "outer_atoms_move_out_from_slab_middle_A": {"S": -0.17, "Nb": -0.33}}, "structure": {"cell": {"a": 5.777, "c": 17.4}, "sites": [["Bi", "4d", "1/3", "2/3", 0], ["Nb", "6g", 0.3262, 0, 0.25], ["S", "4e", 0, 0, 0.1585], ["S", "8h", "1/3", "2/3", 0.1619]], "relaxed_in": "r²SCAN", "starting_structure": "a calculated one from the Materials Project", "slab": {"atoms": 66, "thickness_A": 15.0, "surface_cell": {"a": 5.78, "b": 17.4, "gamma": 90.0}}}, "ground_state": {"method": "r²SCAN", "program": "dft", "energy_above_hull_meV_per_atom": 0, "magnetic_order": "none"}, "notes_on_the_results": {"notes": ["Another cut of this face gives 1.1 J/m², as the mean of its two sides."]}, "run_times": {"this_property": ["The learned potential PET-OMat, first guess at the structure, which DFT may not use (22 atoms): 8 s on 4 vCPUs (Intel Xeon).", "The learned potential PET-OMat, screening and relaxations of candidate slabs, 4 runs: from 95 s (at most 112 atoms, 1 face) to 6.8 min (at most 112 atoms, 12 faces) on 16 vCPUs (AMD EPYC), summing to 14 min.", "r²SCAN relaxation in a fixed cell (22 atoms, 49 k-points, cell with vacuum, 4 steps): 53 s on 4 vCPUs (Intel Xeon Platinum 8488C).", "r²SCAN relaxation in a fixed cell, 3 runs (66 atoms, cell with vacuum): from 80 s (21 k-points, 6 steps) to 2.0 min (14 k-points, 7 steps) on 16 vCPUs (AMD EPYC), summing to 5.1 min.", "r²SCAN single point, 2 runs (22 atoms): 39 s (100 k-points, cell with vacuum) and 45 s (400 k-points) on 4 vCPUs (Intel Xeon 6975P-C).", "r²SCAN single point, 5 runs: from 57 s (22 atoms, 520 k-points) to 90 s (66 atoms, 40 k-points, cell with vacuum) on 16 vCPUs (AMD EPYC), summing to 6.3 min.", "Together these used 7.0 vCPU-hours.", "These runs were for 4 cuts of its faces together."]}}